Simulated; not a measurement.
{"formula": "Ca5Ta4O15", "space_group": "P-3c1", "property": "band gap", "method": {"name": "HSE06, without phonons or spin–orbit coupling, but for the values that name the coupling", "program": "dft", "known_error": "In our tests on 35 oxides of early transition metals to which it gave over 4 eV, HSE06's gap was always wider than the measured one, mostly an edge of absorption, by 1.0 eV on average."}, "notes": ["The change that spin–orbit coupling makes to the gap is from HSE06 made self-consistent with it.", "HSE06's band edges weren't searched for again with the coupling, so its gap with that may really be narrower."], "caution": "The crystal's structure or ground state is in some doubt; see the notes after the results.", "values": {"band_gap_eV": 4.93, "gap_type": "direct", "valence_top_at": "Γ", "conduction_bottom_at": "Γ", "least_direct_gap_eV": 4.93, "band_gap_with_spin_orbit_eV": 4.81, "least_direct_gap_with_spin_orbit_eV": 4.81}, "structure": {"cell": {"a": 5.484, "c": 23.238}, "sites": [["Ca", "2b", 0, 0, 0], ["Ca", "4d", "1/3", "2/3", 0.1169], ["Ca", "4d", "1/3", "2/3", 0.2685], ["Ta", "4c", 0, 0, 0.1569], ["Ta", "4d", "1/3", "2/3", 0.4475], ["O", "6e", 0.5, 0, 0], ["O", "12g", 0.0734, 0.338, 0.1928], ["O", "12g", 0.0976, 0.3223, 0.9044]], "relaxed_in": "r²SCAN", "starting_structure": "a calculated one from the Materials Project"}, "ground_state": {"method": "r²SCAN", "program": "dft", "energy_above_hull_meV_per_atom": 59, "band_gap_eV": 3.89, "band_gap_with_spin_orbit_eV": 3.76, "magnetic_order": "none"}, "notes_on_the_results": {"notes": ["The remaining notes are on the crystal's structure and ground state.", "Another structure of this formula, one built by analogy with a form of Sr₅Ta₄O₁₅, in space group P-3c1 too but with its atoms arranged differently, lies 57 meV per atom below the crystal.", "The ground state's band edges weren't searched for again with spin–orbit coupling, so its gap with that may be too wide."]}, "run_times": {"this_property": ["HSE06 single point with band energies (48 atoms, 16 k-points, bands at 4 k-points): 31 s on 32 vCPUs (AMD EPYC).", "HSE06 single point (48 atoms, 9 k-points): 36 s on 16 vCPUs (Intel Xeon).", "HSE06+SOC single point (48 atoms, 9 k-points): 1.9 min on 32 vCPUs (AMD EPYC).", "Together these used 86 vCPU-minutes."]}}